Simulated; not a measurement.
{"formula": "CsKPb2As2", "space_group": "P3m1", "property": "band gap", "method": {"name": "HSE06, without phonons or spin–orbit coupling, but for the values that name the coupling", "program": "dft", "known_error": "In our tests on 56 compounds of Tl, Pb or Bi, HSE06 without spin–orbit coupling missed the measured gap by 0.5 eV on average, and was usually too wide."}, "notes": ["HSE06's band edges were sought on its k-mesh, at points where the ground state's bands lie at or near their edges, and where its own levels pointed to a narrower gap. So a place that symmetry doesn't fix is usually taken from those bands, and is only rough.", "The change that spin–orbit coupling makes to the gap is from HSE06 made self-consistent with it.", "In our tests on 16 gaps under 4 eV, HSE06 with the coupling was 0.2 eV narrower than measured on average, and it can be 1 eV narrower in an ionic crystal.", "Coordinates of k are in the reciprocal axes of the conventional cell.", "The remaining notes are on the crystal's structure and ground state.", "The ground state's two gaps alone don't show whether spin–orbit coupling has inverted the bands."], "caution": "Some of these results are doubtful; see the notes after them.", "values": {"band_gap_eV": 0.7, "gap_type": "indirect", "valence_top_at": "near k = (0.05, 0.05, 0)", "conduction_bottom_at": "Γ", "least_direct_gap_eV": 0.88, "least_direct_gap_at": "near k = (0.05, 0, 0)", "band_gap_with_spin_orbit_eV": 0.44, "least_direct_gap_with_spin_orbit_eV": 0.5}, "structure": {"cell": {"a": 4.309, "c": 12.964}, "sites": [["Cs", "1a", 0, 0, 0], ["K", "1b", "1/3", "2/3", 0.4983], ["Pb", "1c", "2/3", "1/3", 0.2906], ["Pb", "1c", "2/3", "1/3", 0.7619], ["As", "1a", 0, 0, 0.6581], ["As", "1b", "1/3", "2/3", 0.1875]], "relaxed_in": "r²SCAN+rVV10", "starting_structure": "a calculated one from the Open Quantum Materials Database"}, "ground_state": {"method": "r²SCAN+rVV10", "program": "dft", "energy_above_hull_meV_per_atom": 10, "band_gap_eV": 0.6, "band_gap_with_spin_orbit_eV": 0.37, "magnetic_order": "none"}, "notes_on_the_results": {"notes": ["At their nearest, the two edges' k-points lie 0.14 Å⁻¹ apart.", "In so narrow a gap the coupling may have inverted the bands, which this calculation doesn't check."]}, "run_times": {"this_property": ["HSE06 single point with band energies, 2 runs (6 atoms): 52 s (72 k-points, bands at 4 k-points) and 58 s (144 k-points, bands at 6 k-points) on 16 vCPUs (Intel Xeon).", "HSE06+SOC single point with band energies (6 atoms, 72 k-points, bands at 4 k-points): 5.5 min on 16 vCPUs (Intel Xeon).", "Together these used 1.9 vCPU-hours."]}}